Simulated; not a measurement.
{"formula": "Sc4Mg3Al", "space_group": "P4/mmm", "property": "relaxed structure and formation energy", "method": {"name": "r²SCAN", "program": "dft", "known_error": "On alloys and other crystals with few anions or none in our tests, it missed measured formation enthalpies by 0.05 eV per atom and volumes by 1.5% on average. Its competing phases and elements may have used any of our builds. Put on one zero, their energies agreed within 0.13 meV per atom in nine of ten, but about one magnetic run in fifty ended in another state."}, "notes": ["A learned potential took the relaxation's first steps, and DFT finished it. No distortion of lower symmetry was looked for, except any that an order of spins or orbitals brings, so the crystal may be unstable against one.", "The hull is built from a list of measured and predicted phases of these elements, in the same method. Most of those were relaxed by a learned potential and then loosely by DFT, which in a few left the potential's cell as it was.", "In our tests the cohesive energies of 22 transition metals missed by 0.4 eV per atom on average, and a compound carries its elements' errors in proportion.", "The states at the Fermi level are averaged over about 0.1 eV.", "A label such as Sc1 counts that element's sites, in the structure's order.", "The formation energy is relative to hcp Sc (ferromagnetic in r²SCAN, unlike the real metal; the moments lower that metal by about 40 meV per Sc atom), hcp Mg and fcc Al."], "caution": "Some of these results are doubtful; see the notes after them.", "structure": {"cell": {"a": 3.491, "c": 14.564}, "sites": [["Sc", "2g", 0, 0, 0.1315], ["Sc", "2g", 0, 0, 0.3872], ["Mg", "1c", 0.5, 0.5, 0], ["Mg", "2h", 0.5, 0.5, 0.2585], ["Al", "1d", 0.5, 0.5, 0.5]], "relaxed_in": "r²SCAN", "before_relaxation": {"source": "a calculated one from the Alexandria database", "space_group": "P4/mmm", "cell": {"a": 3.502, "c": 14.455}, "sites": [["Sc", "2g", 0, 0, 0.1311], ["Sc", "2g", 0, 0, 0.3863], ["Mg", "1c", 0.5, 0.5, 0], ["Mg", "2h", 0.5, 0.5, 0.2578], ["Al", "1d", 0.5, 0.5, 0.5]]}}, "values": {"formation_energy_eV_per_atom": -0.154, "energy_above_hull_meV_per_atom": 15, "cohesive_energy_eV_per_atom": 3.26, "band_gap_eV": 0.0, "states_at_fermi_level_per_eV_per_atom": 0.74, "unenhanced_sommerfeld_coefficient_mJ_per_K2_per_mol_of_atoms": 1.74, "density_g_per_cm3": 2.62, "volume_Å3_per_atom": 22.18, "magnetic_order": "ferromagnetic", "kind_of_order_is_decided_in_this_method": false, "net_moment_μB_per_formula_unit": 0.8, "dimensions_of_bonding": 3, "is_polar": false, "nearest_neighbours_Å": {"Sc–Al": 2.97, "Sc–Mg": 3.08}, "neighbours": {"Sc1": "8 Mg (4 at 3.08 and 4 at 3.12 Å) and 4 Sc at 3.49 Å", "Sc2": "4 Al at 2.97 Å, 4 Mg at 3.10 Å and 5 Sc (1 at 3.29 and 4 at 3.49 Å)", "Mg1": "8 Sc at 3.12 Å and 4 Mg at 3.49 Å", "Mg2": "8 Sc (4 at 3.08 and 4 at 3.10 Å), 4 Mg at 3.49 Å and 1 Al at 3.52 Å", "Al": "8 Sc at 2.97 Å, 4 Al at 3.49 Å and 2 Mg at 3.52 Å"}, "lowest_mixture_of_other_formulas": [{"formula": "ScMg", "space_group": "Pm-3m", "share_of_atoms": 0.5, "formation_energy_eV_per_atom": -0.039, "structure_is_from": "the Materials Project"}, {"formula": "Sc2MgAl", "space_group": "Fm-3m", "share_of_atoms": 0.5, "formation_energy_eV_per_atom": -0.3, "structure_is_from": "the Materials Project"}], "energy_above_that_mixture_meV_per_atom": 15}, "notes_on_the_results": {"notes": ["Another structure of this formula, one built by analogy with a form of Sc₄Cu₃Al, in space group P4/mmm too but with its atoms arranged differently, lies 9 meV per atom below the crystal. That structure has a formation energy of −0.163 eV per atom and 22.1 Å³ per atom, and is listed with 8 atoms in its primitive cell. On its own mesh of k-points, that structure's gap is zero in r²SCAN.", "The relaxed crystal is itself among the listed phases, one from Alexandria.", "The magnetic order is undecided, since the lowest states are too close to rank with confidence. DFT often gives a metal weak moments that the real one lacks, so this one's may not be real."]}, "run_times": {"relaxation_and_ground_state": ["The learned potential PET-MAD, first guess at the structure, which DFT may not use (8 atoms): 17 s on 4 vCPUs (AMD EPYC).", "r²SCAN single point, 18 runs: from 5 s (8 atoms, 50 k-points, spin-polarised) to 2.4 min (16 atoms, 128 k-points, spin-polarised, light settings) on 4 vCPUs, summing to 15 min.", "r²SCAN relaxation (8 atoms, 256 k-points, spin-polarised, 5 steps): 46 s on 4 vCPUs (Intel Xeon 6975P-C).", "r²SCAN single point with band energies (8 atoms, 484 k-points, bands at 141 k-points, spin-polarised): 37 s on 4 vCPUs (Intel Xeon 6975P-C).", "Together these used 67 vCPU-minutes."]}}